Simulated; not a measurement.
{"formula": "Hf3Ni4P4", "space_group": "Immm", "property": "relaxed structure and formation energy", "method": {"name": "r²SCAN", "program": "dft", "known_error": "On compounds other than oxides and halides in our tests, it missed measured formation enthalpies by 0.06 eV per atom and volumes by 1.6% on average. Its competing phases and elements may have used any of our builds. Put on one zero, their energies agreed within 0.13 meV per atom in nine of ten, but about one magnetic run in fifty ended in another state."}, "notes": ["A learned potential took the relaxation's first steps, and DFT finished it. No distortion of lower symmetry was looked for, except any that an order of spins or orbitals brings, so the crystal may be unstable against one.", "The values with spin–orbit coupling rest on a further run, with no atom moved. All the others leave it out.", "The hull is built from a list of measured and predicted phases of these elements, in the same method. Most of those were relaxed by a learned potential and then loosely by DFT, which in a few left the potential's cell as it was.", "In our tests the cohesive energies of 22 transition metals missed by 0.4 eV per atom on average, and a compound carries its elements' errors in proportion.", "The states at the Fermi level are averaged over about 0.1 eV.", "A label such as Hf1 counts that element's sites, in the structure's order.", "The formation energy is relative to hcp Hf, ferromagnetic fcc Ni and black P (measured enthalpies usually start from red P or else from white P, which lies higher).", "Our list of phases has no other structure of this formula, so none was compared."], "structure": {"cell": {"a": 3.598, "b": 6.72, "c": 12.271}, "sites": [["Hf", "2a", 0, 0, 0], ["Hf", "4j", 0.5, 0, 0.3805], ["Ni", "8l", 0, 0.3077, 0.3238], ["P", "4h", 0, 0.2158, 0.5], ["P", "4i", 0, 0, 0.2202]], "relaxed_in": "r²SCAN", "before_relaxation": {"source": "a calculated one from the Alexandria database", "space_group": "Immm", "cell": {"a": 3.611, "b": 6.768, "c": 12.348}, "sites": [["Hf", "2a", 0, 0, 0], ["Hf", "4j", 0.5, 0, 0.3805], ["Ni", "8l", 0, 0.3083, 0.3243], ["P", "4h", 0, 0.2141, 0.5], ["P", "4i", 0, 0, 0.2207]]}}, "values": {"formation_energy_eV_per_atom": -1.004, "energy_above_hull_meV_per_atom": 86, "cohesive_energy_eV_per_atom": 5.66, "band_gap_eV": 0.0, "states_at_fermi_level_per_eV_per_atom": 0.32, "unenhanced_sommerfeld_coefficient_mJ_per_K2_per_mol_of_atoms": 0.76, "density_g_per_cm3": 10.01, "volume_Å3_per_atom": 13.48, "magnetic_order": "none", "formation_energy_with_spin_orbit_eV_per_atom": -1.002, "band_gap_with_spin_orbit_eV": 0.0, "states_at_fermi_level_with_spin_orbit_per_eV_per_atom": 0.33, "dimensions_of_bonding": 3, "is_polar": false, "nearest_neighbours_Å": {"Ni–P": 2.25, "Hf–P": 2.62}, "neighbours": {"Hf1": "6 P (4 at 2.62 and 2 at 2.70 Å), 8 Ni at 3.10 Å and 6 Hf (2 at 3.60 and 4 at 3.67 Å) [HfP₆ octahedron, angles 87 to 93°]", "Hf2": "6 P (2 at 2.67 and 4 at 2.74 Å), 6 Ni (2 at 2.82 and 4 at 2.83 Å) and 5 Hf (1 at 2.93, 2 at 3.60 and 2 at 3.67 Å) [distorted HfP₆ trigonal prism; 2 more P at 3.58 Å]", "Ni": "4 P (1 at 2.25, 2 at 2.28 and 1 at 2.43 Å), 3 Ni (1 at 2.58 and 2 at 2.67 Å) and 5 Hf (1 at 2.82, 2 at 2.83 and 2 at 3.10 Å) [NiP₄ tetrahedron, angles 104 to 113°]", "P1": "2 Ni at 2.25 Å (148° apart) and 6 Hf (2 at 2.62 and 4 at 2.74 Å)", "P2": "6 Ni (4 at 2.28 and 2 at 2.43 Å) and 3 Hf (2 at 2.67 and 1 at 2.70 Å)"}, "lowest_mixture_of_other_formulas": [{"formula": "Hf2Ni3P3", "space_group": "Pnma", "share_of_atoms": 0.727, "formation_energy_eV_per_atom": -1.064, "structure_is_from": "the Materials Project"}, {"formula": "HfNiP", "space_group": "P-6m2", "share_of_atoms": 0.273, "formation_energy_eV_per_atom": -1.16, "structure_is_from": "Alexandria"}], "energy_above_that_mixture_meV_per_atom": 86}, "notes_on_the_results": {"notes": ["Through its 6 P, Hf1 shares edges with 6 Hf and 8 Ni, and corners with 12 Hf (Hf–P–Hf 138 to 147°) and 4 Ni. Through its 6 P, Hf2 shares faces with 3 Hf, edges with 4 Hf and 6 Ni, and corners with 6 Hf (Hf–P–Hf 138 to 147°) and 8 Ni. Through its 4 P, Ni shares edges with 5 Hf and 3 Ni, and corners with 5 Hf and 10 Ni (Ni–P–Ni 104 to 153°).", "No lower state came from starting with parallel or opposed spins."]}, "run_times": {"relaxation_and_ground_state": ["The learned potential PET-OMat, first guess at the structure, which DFT may not use (11 atoms): 10 s on 4 vCPUs (Intel Xeon).", "r²SCAN single point, 8 runs (11 atoms): from 18 s (240 k-points, light settings) to 51 s (240 k-points, spin-polarised, light settings) on 4 vCPUs (Intel Xeon), summing to 4.2 min.", "r²SCAN single point, 4 runs (22 atoms, spin-polarised, light settings): from 25 s (120 k-points) to 43 s (144 k-points) on 16 vCPUs (Intel Xeon), summing to 2.0 min.", "r²SCAN relaxation (11 atoms, 240 k-points, 5 steps): 16 s on 16 vCPUs (Intel Xeon).", "r²SCAN single point with band energies (11 atoms, 288 k-points, bands at 249 k-points): 26 s on 16 vCPUs (Intel Xeon).", "r²SCAN single point with density of states (11 atoms, 135 k-points, 1,080-point k-mesh for the density of states): 14 s on 16 vCPUs (Intel Xeon).", "r²SCAN+SOC single point with density of states (11 atoms, 135 k-points, 1,080-point k-mesh for the density of states): 35 s on 16 vCPUs (Intel Xeon).", "Together these used 74 vCPU-minutes."]}}